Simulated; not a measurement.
{"formula": "NbAl", "space_group": "P4/mmm", "property": "optical response and colour of a metal", "method": {"name": "r²SCAN", "program": "dft", "known_error": "In our tests on 21 metals, its reflectance near 633 nm missed the measured one by 4 percentage points in the median, but by 19 to 28 in copper, TiN and AuAl₂, and in an earlier test by 38 in VN."}, "notes": ["The spectrum is that of independent particles, without local fields or spin–orbit coupling. The free electrons' damping isn't calculated, but taken as 0.1 eV. The transitions between bands are smeared by 0.1 eV, and their lifetimes, which would smooth peaks and dips, are left out.", "A reflectance is a flat surface's at normal incidence, and the colour is that of its mirror reflection in daylight. They and ε are means over polarisations. The film is free-standing and has that mean ε, and the sunlight is AM1.5G. The sphere is far smaller than the wavelength, and a value for a range is a mean over photon energy. The dip is the lowest clear local minimum from 390 to 750 nm, and its place is only rough.", "The lowest plasmon is taken as the first energy at which ε₁ rises through zero with an ε₂ under 2, or under 5 if that zero is sharp. The strongest peak of energy loss can lie far higher. Over 8 eV ε₁ often grazes zero, so the plasmon can be many eV wide, and another zero could have counted. Its energy hasn't been tested against measurement."], "structure": {"cell": {"a": 2.826, "c": 4.182}, "sites": [["Nb", "1a", 0, 0, 0], ["Al", "1d", 0.5, 0.5, 0.5]], "relaxed_in": "r²SCAN", "starting_structure": "a calculated one from the Alexandria database"}, "values": {"unscreened_plasma_energy_of_free_electrons_eV": 6.06, "least_unscreened_plasma_energy_over_polarisations_eV": 5.62, "polarisation_of_plasmon_and_onset": "along c", "lowest_plasmon_eV": 16.63, "interband_onset_eV": null, "reflectance_percent": {"450 nm": 45, "550 nm": 54, "633 nm": 58, "650 nm": 59}, "permittivity_at_633_nm": {"ε1": -5.1, "ε2": 18}, "dip_in_reflectance": {"wavelength_nm": 440, "reflectance_percent": 45}, "interband_ε2": {"0.5 eV": 74, "0.75 eV": 44, "1 eV": 31, "1.25 eV": 24, "1.5 eV": 21, "2 eV": 17, "3 eV": 16, "5 eV": 7.7}, "plasmonic_quality_−ε1/ε2_at_633_nm": 0.29, "colour_CIELAB": {"L*": 78, "a*": 1, "b*": 8, "C*": 9}, "sunlight_absorbed_by_an_opaque_piece_percent": 36, "daylight_through_a_10_nm_film_percent": 28, "width_of_hyperbolic_range_eV": 0.0, "absorption_of_a_small_sphere_in_water_um2_per_um3": {"400 to 700 nm": 16, "700 to 1350 nm": 5.1}, "mean_interband_ε2_from_800_to_2500_nm": 35}, "ground_state": {"method": "r²SCAN", "program": "dft", "energy_above_hull_meV_per_atom": 54, "magnetic_order": "none"}, "notes_on_the_results": {"notes": ["The free electrons' plasma energy is 6.06 eV (5.6 across c and 6.9 along c). The plasmon is given for light polarised along c, where the crystal conducts best. That polarisation's ε₁ first rises through zero at 2.68 eV, but with an ε₂ of 11 that is too damped to count as a plasmon. The lowest zero that is sharp, or has little loss, is the plasmon at 16.63 eV.", "Up to 8 eV, the mean ε₂ of the transitions between bands has local peaks of 18 at 3.2 eV and 11 at 5.9 eV. For light polarised along c, the ε₂ of the transitions between bands is already over 1 at 0.3 eV, the lowest energy that is looked at, so no onset is given. A clear window, in which it stays under 1 just above the plasmon, is looked for only where the plasmon lies under 5 eV.", "At 633 nm, depending on the polarisation, it reflects 59% across c and 56% along c, a contrast of 3 points.", "Between 0.5 and 5 eV, a small sphere of it in water absorbs with its most prominent peak at 4.67 eV, where its cross-section for each volume is 69 μm² per μm³ and ε is −2.7 + 5.8i for the polarisation that absorbs most. The sphere's plasmon needs ε₁ near −3.5 and a small ε₂.", "From 5.38 eV to 6.00 eV, ε₁ is negative for one polarisation and positive for another, and that is the widest of several such stretches. But to count as hyperbolic it has to be larger in size than ε₂ in both, and no such range is 0.05 eV wide. Within that stretch it comes nearest at 5.92 eV, where ε is −2.1 + 11i across c and 2.7 + 12i along c."]}, "run_times": {"this_property": ["r²SCAN single point with independent-particle optics (2 atoms, 1,694 k-points, 847-point k-mesh for the optics, 26 bands, k·p interpolation between the k-points): 17 s on 4 vCPUs (Intel Xeon)."]}}